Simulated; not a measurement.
{"formula": "Cu2Pt3O8", "space_group": "P-1", "property": "magnetic ground state among collinear orders", "method": {"name": "r²SCAN", "program": "dft", "known_error": "On insulators without a U in our tests, it told rightly whether a magnet has a net moment or is an antiferromagnet in 124 of 135, missed measured ordered moments by 0.4 μB on average, and gave an order to 9 of 22 that really have none. Its competing phases and elements may have used any of our builds. Put on one zero, their energies agreed within 0.13 meV per atom in nine of ten, but about one magnetic run in fifty ended in another state."}, "notes": ["The moments are spins alone, and a site's is that within a sphere whose radius is about 0.4 of its atom's shortest bond.", "A label such as O3 counts that element's sites, in the structure's order.", "The values with spin–orbit coupling rest on a further run, with no atom moved and the spins started along c. All the others leave it out.", "r²SCAN binds monovalent Cu in oxides too weakly against divalent Cu and the metal, by about 0.1 eV for each Cu atom in our test against measurement. So it makes Cu₂O unstable against CuO and Cu, though the real one is stable."], "caution": "Some of these results are doubtful; see the notes after them.", "values": {"magnetic_order": "antiferromagnetic", "kind_of_order_is_decided_in_this_method": true, "net_moment_μB_per_formula_unit": 0.0, "site_moments_μB": {"Cu": [0.54, -0.54], "O3": [0.09, -0.09], "O1": [0.06, -0.06], "O4": [0.11, -0.11]}, "with_spin_orbit": {"sizes_of_spin_moments_μB": {"Cu": 0.54}}, "without_it_on_the_same_k_points": {"sizes_of_spin_moments_μB": {"Cu": 0.54}}, "list_of_orders_from_another_structure_or_filling": [{"order": "parallel spins", "energy_meV_per_magnetic_atom": 0}, {"order": "spins opposed in none of the Cu–Cu pairs at 3.29 Å and half at 3.56 Å", "energy_meV_per_magnetic_atom": 19.0}, {"order": "spins opposed in half of the Cu–Cu pairs at 3.29 Å and none at 3.56 Å", "energy_meV_per_magnetic_atom": 25}, {"order": "spins opposed in none of the Cu–Cu pairs at 3.29 Å and all at 3.56 Å", "energy_meV_per_magnetic_atom": 38}, {"order": "spins opposed in all of the Cu–Cu pairs at 3.29 Å and none at 3.56 Å", "energy_meV_per_magnetic_atom": 49}, {"order": "the ground state's order (spins opposed in all of the Cu–Cu pairs at 3.29 Å and all at 3.56 Å)", "energy_meV_per_magnetic_atom": 61}]}, "structure": {"cell": {"a": 5.244, "b": 5.286, "c": 5.947, "alpha": 85.29, "beta": 66.23, "gamma": 82.05}, "sites": [["Cu", "2i", 0.2956, 0.0634, 0.3257], ["Pt", "1a", 0, 0, 0], ["Pt", "2i", 0.2489, 0.4945, 0.7444], ["O", "2i", 0.0813, 0.8477, 0.6706], ["O", "2i", 0.13, 0.6414, 0.0825], ["O", "2i", 0.3701, 0.3867, 0.4011], ["O", "2i", 0.3723, 0.1439, 0.8471]], "relaxed_in": "r²SCAN", "starting_structure": "a calculated one from the Alexandria database"}, "ground_state": {"method": "r²SCAN", "program": "dft", "energy_above_hull_meV_per_atom": 74}, "notes_on_the_results": {"notes": ["By their coarse meshes of k-points, the list's energies can be several meV off.", "The runs in the list of orders had another structure, spin state or filling of the orbitals than the ground state, so their energies don't measure the coupling of its spins.", "The crystal's relaxation began in space group C2/m with 13 atoms in the primitive cell, and didn't keep that symmetry.", "Spins are opposed in all of the Cu–Cu pairs at 3.09 Å and in all at 3.51 Å. The spins form alternating (100) layers, 1.9 to 2.8 Å apart.", "This is the lowest state found from 15 collinear starts. The list's distances and energies, per Cu, are from rougher runs with fewer k-points, on the structure to which parallel spins first relaxed. With the two compared states relaxed and with the full k-points, this state lies 6.2 meV per Cu below parallel spins. The list leaves out further states, from +47 up.", "This order ends lower than in the list, after a relaxation that strains the crystal by up to 8.7% and shifts atoms by up to 0.23 Å.", "Parallel spins gain 75 meV per Cu by a distortion that changes the crystal's symmetry, to which an opposed order led, and the comparison allows for that.", "Without a U, the gap in r²SCAN of a compound with moments on an open d shell can be several times too narrow."]}}